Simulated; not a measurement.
{"formula": "FeCr2Se4", "space_group": "C2/m", "property": "shifts of the vibrations at Γ with pressure", "method": {"name": "harmonic modes at Γ, from force constants by displacements in r²SCAN, in cells with 2% less and more volume, with the shape and atoms relaxed, in the same magnetic order", "program": "The DFT code, with our own scripts for the modes and their slopes", "known_error": "We haven't tested a magnet's slopes against measurement, but in 14 insulators without moments, half of 62 measured slopes, all under 10 cm⁻¹ per GPa, were met within 0.4."}, "notes": ["A Grüneisen parameter is −d ln ν/d ln V, and a slope is that times the frequency over the bulk modulus, both at zero pressure and 0 K.", "In our tests, two codes' Grüneisen parameters differed by up to 0.15 for lines above 170 cm⁻¹, and mostly by up to 0.4 for those from 90 to 150, and none under 90 was compared. For a line near 90 cm⁻¹ that pressure softens fast, they were −5.9 and −4.4.", "Polar modes are taken at their transverse frequencies.", "The cell's angles change too, so the axes' changes needn't add up to the volume's.", "Wavevectors q are in the reciprocal axes of the conventional cell.", "The remaining notes are on the crystal's structure and ground state.", "r²SCAN's large moments can open a gap in a chalcogenide or pnictide of Fe, Co or Ni that is really a metal, as FeSe is, though a real gap may also be over twice as wide.", "r²SCAN can choose the wrong magnetic order, or give one to a crystal that really has none."], "caution": "The crystal's structure or ground state is in some doubt; see the notes after the results.", "values": {"highest_mode_slope_cm-1_per_GPa": 3.7, "highest_mode_gruneisen_parameter": 0.84, "least_gruneisen_parameter_of_modes_from_50_cm-1": 0.3, "modes": [{"frequency_cm-1": 94, "symmetry": "Au", "allowed_in": "infrared", "gruneisen_parameter": 3.2, "slope_cm-1_per_GPa": 4.7, "kinetic_energy_and_motion": "Fe 76%, Se 16%; stretches Fe–Se"}, {"frequency_cm-1": 108, "symmetry": "Bg", "allowed_in": "Raman", "gruneisen_parameter": 0.3, "slope_cm-1_per_GPa": 0.5, "kinetic_energy_and_motion": "Se 72%, Cr 28%"}, {"frequency_cm-1": 110, "symmetry": "Ag", "allowed_in": "Raman", "gruneisen_parameter": 0.7, "slope_cm-1_per_GPa": 1.2, "kinetic_energy_and_motion": "Se 83%, Cr 17%"}, {"frequency_cm-1": 133, "symmetry": "Bu", "allowed_in": "infrared", "gruneisen_parameter": 1.3, "slope_cm-1_per_GPa": 2.7, "kinetic_energy_and_motion": "Se 49%, Fe 46%"}, {"frequency_cm-1": 144, "symmetry": "Ag", "allowed_in": "Raman", "gruneisen_parameter": 1.2, "slope_cm-1_per_GPa": 2.8, "kinetic_energy_and_motion": "Se 77%, Cr 23%"}, {"frequency_cm-1": 152, "symmetry": "Bu", "allowed_in": "infrared", "gruneisen_parameter": 2.0, "slope_cm-1_per_GPa": 4.8, "kinetic_energy_and_motion": "Se 55%, Fe 44%; stretches Fe–Se"}, {"frequency_cm-1": 153, "symmetry": "Bg", "allowed_in": "Raman", "gruneisen_parameter": 1.5, "slope_cm-1_per_GPa": 3.6, "kinetic_energy_and_motion": "Se 99%"}, {"frequency_cm-1": 156, "symmetry": "Au", "allowed_in": "infrared", "gruneisen_parameter": 2.0, "slope_cm-1_per_GPa": 4.9, "kinetic_energy_and_motion": "Se 87%; stretches Fe–Se"}, {"frequency_cm-1": 160, "symmetry": "Bu", "allowed_in": "infrared", "gruneisen_parameter": 1.6, "slope_cm-1_per_GPa": 3.9, "kinetic_energy_and_motion": "Fe 52%, Se 36%; stretches Fe–Se"}, {"frequency_cm-1": 171, "symmetry": "Ag", "allowed_in": "Raman", "gruneisen_parameter": 1.0, "slope_cm-1_per_GPa": 2.7, "kinetic_energy_and_motion": "Se 95%"}, {"frequency_cm-1": 191, "symmetry": "Ag", "allowed_in": "Raman", "gruneisen_parameter": 1.18, "slope_cm-1_per_GPa": 3.5, "kinetic_energy_and_motion": "Se 89%"}, {"frequency_cm-1": 212, "symmetry": "Bu", "allowed_in": "infrared", "gruneisen_parameter": 1.47, "slope_cm-1_per_GPa": 4.9, "kinetic_energy_and_motion": "Se 72%, Fe 26%; stretches Fe–Se"}, {"frequency_cm-1": 236, "symmetry": "Bg", "allowed_in": "Raman", "gruneisen_parameter": 1.05, "slope_cm-1_per_GPa": 3.9, "kinetic_energy_and_motion": "Cr 72%, Se 28%; stretches Cr–Se"}, {"frequency_cm-1": 239, "symmetry": "Ag", "allowed_in": "Raman", "gruneisen_parameter": 1.17, "slope_cm-1_per_GPa": 4.4, "kinetic_energy_and_motion": "Cr 65%, Se 35%; stretches Cr–Se"}, {"frequency_cm-1": 247, "symmetry": "Au", "allowed_in": "infrared", "gruneisen_parameter": 0.87, "slope_cm-1_per_GPa": 3.4, "kinetic_energy_and_motion": "Cr 69%, Se 30%; stretches Cr–Se"}, {"frequency_cm-1": 251, "symmetry": "Bu", "allowed_in": "infrared", "gruneisen_parameter": 1.0, "slope_cm-1_per_GPa": 3.9, "kinetic_energy_and_motion": "Cr 62%, Se 32%; stretches Cr–Se"}, {"frequency_cm-1": 261, "symmetry": "Ag", "allowed_in": "Raman", "gruneisen_parameter": 0.89, "slope_cm-1_per_GPa": 3.6, "kinetic_energy_and_motion": "Cr 79%, Se 21%; stretches Cr–Se"}, {"frequency_cm-1": 286, "symmetry": "Bu", "allowed_in": "infrared", "gruneisen_parameter": 0.84, "slope_cm-1_per_GPa": 3.7, "kinetic_energy_and_motion": "Cr 75%, Se 23%; stretches Cr–Se"}], "bulk_modulus_GPa": 64, "percent_change_of_axes_for_1_percent_of_volume": {"a": 0.32, "b": 0.29, "c": 0.31}}, "structure": {"cell": {"a": 13.468, "b": 3.65, "c": 6.29, "beta": 118.41}, "sites": [["Fe", "2a", 0, 0, 0], ["Cr", "4i", 0.2563, 0, 0.2374], ["Se", "4i", 0.1228, 0, 0.7909], ["Se", "4i", 0.3643, 0, 0.7028]], "relaxed_in": "r²SCAN", "starting_structure": "a calculated one from the Materials Project"}, "ground_state": {"method": "r²SCAN", "program": "dft", "energy_above_hull_meV_per_atom": 23, "magnetic_order": "antiferromagnetic"}, "notes_on_the_results": {"notes": ["Its harmonic spectrum, by frozen waves, has a mode of 248i cm⁻¹ at q = (1/4, 1/4, −1/2). Harmonic force constants are symmetric, but those from this crystal's frozen waves depart from that by up to 1.8 eV/Å², where under 0.01 is usual. So the waves' forces are unsound, perhaps because the electrons didn't keep one state as the atoms moved, and they don't show whether the crystal would distort. The same may have spoilt the numbers here. In a magnet with a gap, an imaginary mode of over half the spectrum's highest frequency may mean that the electrons' calculated state is itself unstable, or nearly so, to another order of charges or orbitals. Its size may then be far off, and it needn't show that the real crystal distorts.", "The remaining notes are on the crystal's structure and ground state.", "Against the structure on which the magnetic orders were first compared, the lowest one's relaxation strains the crystal by up to 2.0% and shifts atoms by up to 0.06 Å."]}, "run_times": {"this_property": ["r²SCAN relaxation in a fixed cell, 7 runs (14 atoms, 180 k-points, spin-polarised): from 20 s (2 steps) to 37 s (4 steps) on 16 vCPUs (AMD EPYC), summing to 3.4 min.", "r²SCAN finite-difference Γ-point phonons with their ground state, 3 runs (14 atoms, 180 k-points, spin-polarised): 32 min each on 16 vCPUs (AMD EPYC), summing to 95 min.", "Together these used 26 vCPU-hours."]}}